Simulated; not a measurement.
{"formula": "Ge2Sb2Te5", "space_group": "P-3m1", "property": "Seebeck coefficient against doping and temperature", "of": {"carriers": "holes"}, "method": {"name": "Boltzmann equation at a constant relaxation time, on r²SCAN's bands with spin–orbit coupling and without rVV10", "program": "The DFT code and BoltzTraP2 26.3.1", "known_error": "In our tests on six undoped semimetals at 300 K, it had the wrong sign in four, and missed the measured coefficients by 9 to 177 μV/K. In later tests with the DFT code on ScAs and WSi₂, whose bands overlap by over 1 eV, it had the right signs, and missed their small coefficients by up to 7 μV/K. In our tests on 18 doped crystals with gaps under 1 eV in r²SCAN, it missed 76 measured coefficients by 24 μV/K in the median, and nine in ten by under 100. Our checks add no k-points between the lines that a note describes, so a value can occasionally be off by several times what they show, above all where many bands cross near an edge, as in a supercell."}, "notes": ["The undoped values hang on the gap, and the coefficient above all on the assumption that electrons and holes have the same relaxation time.", "Each mass is that of one parabolic band with as many holes and the same conductivity or Seebeck coefficient. Those are of the holes alone, and count the undoped crystal's own among them.", "The values without an axis are for grains of all orientations side by side.", "While one sign of carrier conducts, the coefficient depends on how the relaxation time changes with energy, and not on its length. The second set of values has scattering in proportion to the density of states, which in doped crystals missed measurements by more, nearly always falling short, and sometimes had the wrong sign.", "Doping only moves the Fermi level in the static crystal's bands, which is crude at 10²¹ per cm³. Phonon drag and polarons are left out, and whether the crystal can be so doped or so heated isn't calculated.", "The remaining notes are on the crystal's structure and ground state.", "A crystal with this formula and space group has been made, but this one began from another, predicted structure, and needn't have the same arrangement of atoms.", "Without spin–orbit coupling, a narrow gap in r²SCAN+rVV10 of a compound of Sb, Te, Hg or Tl can be too wide as well as too narrow.", "With spin–orbit coupling a gap in r²SCAN+rVV10 is usually too narrow, so it needn't be nearer the real one than the gap without."], "caution": "Some of these results are doubtful; see the notes after them.", "structure": {"cell": {"a": 4.246, "c": 17.214}, "sites": [["Ge", "2d", "1/3", "2/3", 0.0993], ["Sb", "2c", 0, 0, 0.3134], ["Te", "1a", 0, 0, 0], ["Te", "2d", "1/3", "2/3", 0.4126], ["Te", "2d", "1/3", "2/3", 0.8038]], "relaxed_in": "r²SCAN+rVV10", "starting_structure": "a calculated one from the Materials Project"}, "values": {"net_doping_per_cm3": [1e+18, 1e+19, 1e+20, 1e+21], "seebeck_coefficient_microvolt_per_K": {"300 K": [176, 144, 118, 33], "600 K": [112, 230, 189, 63], "900 K": [66, 115, 218, 94]}, "seebeck_coefficient_with_scattering_by_density_of_states_microvolt_per_K": {"300 K": [null, -15, -3, -1], "600 K": [null, null, -3, -5], "900 K": [26, 26, null, -5]}, "seebeck_coefficient_by_axis_microvolt_per_K": {"a": {"300 K": [null, 137, 108, 29], "600 K": [95, 212, 176, 58], "900 K": [48, 95, 204, 89]}, "c": {"300 K": [null, 321, 175, 41], "600 K": [297, 388, 250, 75], "900 K": [176, 227, 276, 108]}}, "conductivity_over_relaxation_time_1e18_per_ohm_m_s": {"300 K": [0.41, 2.1, 15, 87], "600 K": [1.4, 2.1, 13, 76], "900 K": [4.2, 4.4, 11, 66]}, "conductivity_over_relaxation_time_by_axis_1e18_per_ohm_m_s": {"a": {"300 K": [0.6, 3.0, 19, 95], "600 K": [1.9, 2.8, 16, 84], "900 K": [5.4, 5.7, 13, 73]}, "c": {"300 K": [null, 0.24, 6.7, 70], "600 K": [0.35, 0.67, 6.7, 60], "900 K": [1.8, 2.0, 6.4, 52]}}, "undoped_seebeck_coefficient_microvolt_per_K": {"300 K": 51, "600 K": 88, "900 K": 61}, "undoped_seebeck_coefficient_with_scattering_by_density_of_states_microvolt_per_K": {"300 K": null, "600 K": null, "900 K": 26}, "undoped_seebeck_coefficient_by_axis_microvolt_per_K": {"a": {"300 K": null, "600 K": 71, "900 K": 42}, "c": {"300 K": null, "600 K": 270, "900 K": 170}}, "undoped_conductivity_over_relaxation_time_1e18_per_ohm_m_s": {"300 K": null, "600 K": 1.3, "900 K": 4.2}, "undoped_conductivity_over_relaxation_time_by_axis_1e18_per_ohm_m_s": {"a": {"300 K": null, "600 K": 1.8, "900 K": 5.4}, "c": {"300 K": null, "600 K": 0.33, "900 K": 1.8}}, "undoped_carriers_of_each_sign_per_cm3": {"300 K": 3.4e+17, "600 K": 4.8e+18, "900 K": 2.1e+19}, "fermi_level_below_the_valence_band_top_eV": {"300 K": [0.02, 0.1, 0.22, 0.41], "600 K": [0.0, 0.04, 0.18, 0.39], "900 K": [-0.01, 0.0, 0.12, 0.36]}, "conductivity_mass_in_electron_masses": {"300 K": [0.08, 0.14, 0.19, 0.32], "600 K": [0.17, 0.18, 0.22, 0.37], "900 K": [0.25, 0.25, 0.28, 0.43]}, "seebeck_mass_in_electron_masses": {"300 K": [0.11, 0.27, 0.95, 1.1], "600 K": [0.49, 0.57, 0.95, 1.1], "900 K": [0.87, 0.88, 1.0, 1.1]}, "highest_power_factor_over_relaxation_time_1e10_W_per_m_K2_s": {"300 K": 23, "600 K": 54, "900 K": 76}, "doping_at_that_power_factor_per_cm3": {"300 K": 2e+20, "600 K": 3e+20, "900 K": 4e+20}, "seebeck_coefficient_at_that_power_factor_microvolt_per_K": {"300 K": 99, "600 K": 138, "900 K": 154}, "with_a_coefficient_of_at_least_100_microvolt_per_K": {"highest_power_factor_over_relaxation_time_1e10_W_per_m_K2_s": {"300 K": 23}, "doping_at_that_power_factor_per_cm3": {"300 K": 2e+20}, "seebeck_coefficient_at_that_power_factor_microvolt_per_K": {"300 K": 101}}, "gap_of_these_bands_eV": 0.04}, "ground_state": {"method": "r²SCAN+rVV10", "program": "dft", "energy_above_hull_meV_per_atom": 17, "magnetic_order": "none"}, "notes_on_the_results": {"notes": ["The undoped crystal's own electrons and holes change the coefficient by 10 μV/K or more up to 10¹⁸ per cm³ at 300 K, up to 10¹⁹ at 600 K and up to 10²⁰ at 900 K, and the second set's often at heavier doping and lower temperature too. Those values hang on the gap, and on giving electrons and holes the same relaxation time. r²SCAN usually makes a gap too narrow. HSE06 gives these bands a gap of 0.25 eV.", "The bands have a gap of 0.04 eV, against a gap of 0.31 eV without spin–orbit coupling. A narrow gap or an overlap can change much with the method, and these results with it.", "The sums count the calculated bands' states within 1.2 eV of the band edges, with BoltzTraP2's limit on the Fermi function's argument (fd._FD_XMAX) set to 60. For the second set, our script finds the mean squared velocity at each energy in bins of 0.005 meV, on up to eight randomly shifted k-meshes.", "BoltzTraP2 interpolated the bands from 1,474 k-points that symmetry leaves distinct, and misses further points near the edges by about 3 meV. The crystal's lattice planes lie up to 17.2 Å apart, so each k-point near a band edge was put on a line of 16 across the zone, at right angles to those planes. As a check, the sums were repeated with lines of half as many, and with a Fourier series that is smoother from one line to the next, and on a coarser mesh of the interpolated bands, each time with other random shifts. That changes the given tables of Seebeck coefficients and conductivities by 5% or less, with a coefficient's size taken as at least 86 μV/K and at most 500. Any that it changes by over 5%, or doesn't give, is null, as is an axis's coefficient wherever its conductivity is. So is any mass or power factor that rests on one, or itself changes by over 10%, or whose best doping isn't settled.", "The highest power factor is sought among the dopings of 10¹⁷ to 10²¹ per cm³ that give the coefficient the carriers' own sign, and leave the Fermi level within 0.5 eV of the gap. At 300 K its coefficient is under 100 μV/K in size, so the carriers' own conduction of heat would leave a poor thermoelectric."]}, "run_times": {"this_property": ["r²SCAN single point, 2 runs (9 atoms): 8 s (36 k-points) and 10 s (225 k-points) on 4 vCPUs (AMD EPYC).", "r²SCAN single point with band energies (9 atoms, 144 k-points, bands at 95 k-points): 9 s on 16 vCPUs (AMD EPYC).", "r²SCAN single point with band energies, 4 runs (9 atoms, 144 k-points): from 9 s (bands at 15 k-points) to 13 s (bands at 60 k-points) on 4 vCPUs (AMD EPYC), summing to 40 s.", "r²SCAN+SOC single point with band energies, 10 runs (9 atoms, 98 k-points): from 16 s (bands at 28 k-points) to 2.5 min (bands at 219 k-points) on 16 vCPUs, summing to 10 min.", "BoltzTraP2, band interpolation and Boltzmann transport, 4 runs (9 atoms, 10 bands): from 43 s (746 irreducible k-points) to 1.7 min (1,474 irreducible k-points) on 4 vCPUs (AMD EPYC), summing to 4.3 min.", "Together these used 3.2 vCPU-hours."]}}